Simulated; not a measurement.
{"formula": "C14H14Cl2N4O4", "space_group": "P2_1/c", "property": "electric field gradients and quadrupole couplings", "method": {"name": "r²SCAN+rVV10", "program": "dft", "known_error": "In our tests on 74 crystals, 83 quadrupole couplings of various elements lay typically 10% from the measured ones, and within 25% four times in five, though small ones can be far off."}, "notes": ["The gradients are for atoms at rest. Vzz is the tensor's principal value of largest size. A coupling is the size of eQVzz/h, for the isotope's tabulated quadrupole moment Q (Stone, IAEA, INDC(NDS)-0833, 2021). A site's number counts its element's sites in the structure's order.", "Our tests had no ²H, and no ¹⁴N in a molecule. Where water or a CH₃, NH₃ or NH₄ group turns, a measured coupling is an average, and can be far smaller.", "The remaining notes are on the crystal's structure and ground state.", "In a crystal of molecules, the gap in r²SCAN+rVV10 was typically 35 to 45% narrower than by G₀W₀ in our tests."], "caution": "Some of these results are doubtful; see the notes after them.", "structure": {"cell": {"a": 13.562, "b": 5.033, "c": 11.47, "beta": 104.58}, "sites": [["C", "4e", 0.0357, 0.0754, 0.4857], ["C", "4e", 0.0807, 0.1957, 0.0613], ["C", "4e", 0.227, 0.5819, 0.2485], ["C", "4e", 0.281, 0.1425, 0.805], ["C", "4e", 0.32, 0.5794, 0.1032], ["C", "4e", 0.3547, 0.2532, 0.7576], ["C", "4e", 0.3742, 0.1408, 0.6542], ["H", "4e", 0.0627, 0.0346, 0.4062], ["H", "4e", 0.1096, 0.6607, 0.7403], ["H", "4e", 0.1254, 0.5983, 0.3517], ["H", "4e", 0.1909, 0.5775, 0.5841], ["H", "4e", 0.2628, 0.224, 0.8845], ["H", "4e", 0.3329, 0.6726, 0.0229], ["H", "4e", 0.3975, 0.0749, 0.2992], ["O", "4e", 0.0477, 0.1176, 0.1458], ["O", "4e", 0.1572, 0.0868, 0.0281], ["N", "4e", 0.1545, 0.6991, 0.292], ["N", "4e", 0.2478, 0.6883, 0.1492], ["Cl", "4e", 0.4645, 0.2166, 0.0901]], "relaxed_in": "r²SCAN+rVV10", "starting_structure": "a measured one from the Crystallography Open Database"}, "values": {"sites": {"C1": {"Vzz_1e21_V_per_m2": 3.37, "asymmetry": 0.5}, "C2": {"Vzz_1e21_V_per_m2": 3.59, "asymmetry": 0.74}, "C3": {"Vzz_1e21_V_per_m2": 2.56, "asymmetry": 0.76}, "C4": {"Vzz_1e21_V_per_m2": 1.93, "asymmetry": 0.41}, "C5": {"Vzz_1e21_V_per_m2": 2.37, "asymmetry": 0.86}, "C6": {"Vzz_1e21_V_per_m2": 3.49, "asymmetry": 0.23}, "C7": {"Vzz_1e21_V_per_m2": 3.39, "asymmetry": 0.69}, "H1": {"Vzz_1e21_V_per_m2": 2.84, "asymmetry": 0.04, "isotope": "2H", "quadrupole_coupling_size_MHz": 0.196, "highest_NQR_line_MHz": 0.149}, "H2": {"Vzz_1e21_V_per_m2": 3.07, "asymmetry": 0.2, "isotope": "2H", "quadrupole_coupling_size_MHz": 0.212, "highest_NQR_line_MHz": 0.17}, "H3": {"Vzz_1e21_V_per_m2": 3.59, "asymmetry": 0.16, "isotope": "2H", "quadrupole_coupling_size_MHz": 0.248, "highest_NQR_line_MHz": 0.196}, "H4": {"Vzz_1e21_V_per_m2": 0.97, "asymmetry": 0.36, "isotope": "2H", "quadrupole_coupling_size_MHz": 0.067, "highest_NQR_line_MHz": 0.056}, "H5": {"Vzz_1e21_V_per_m2": 2.84, "asymmetry": 0.08, "isotope": "2H", "quadrupole_coupling_size_MHz": 0.196, "highest_NQR_line_MHz": 0.151}, "H6": {"Vzz_1e21_V_per_m2": 2.8, "asymmetry": 0.09, "isotope": "2H", "quadrupole_coupling_size_MHz": 0.193, "highest_NQR_line_MHz": 0.149}, "H7": {"Vzz_1e21_V_per_m2": 2.81, "asymmetry": 0.05, "isotope": "2H", "quadrupole_coupling_size_MHz": 0.194, "highest_NQR_line_MHz": 0.148}, "O1": {"Vzz_1e21_V_per_m2": -14.0, "asymmetry": 0.22, "isotope": "17O", "quadrupole_coupling_size_MHz": 8.69, "highest_NQR_line_MHz": 2.58}, "O2": {"Vzz_1e21_V_per_m2": 11.6, "asymmetry": 0.12, "isotope": "17O", "quadrupole_coupling_size_MHz": 7.2, "highest_NQR_line_MHz": 2.15}, "N1": {"Vzz_1e21_V_per_m2": -7.37, "asymmetry": 0.37, "isotope": "14N", "quadrupole_coupling_size_MHz": 3.64, "highest_NQR_line_MHz": 3.07}, "N2": {"Vzz_1e21_V_per_m2": -5.9, "asymmetry": 0.49, "isotope": "14N", "quadrupole_coupling_size_MHz": 2.92, "highest_NQR_line_MHz": 2.55}, "Cl": {"Vzz_1e21_V_per_m2": 35.4, "asymmetry": 0.11, "Vzz_axis": "towards a neighbouring C", "isotope": "35Cl", "quadrupole_coupling_size_MHz": 70.0, "highest_NQR_line_MHz": 35.1}}}, "ground_state": {"method": "r²SCAN+rVV10", "program": "dft", "energy_above_hull_meV_per_atom": 252, "magnetic_order": "none"}, "notes_on_the_results": {"notes": ["Among the atoms of Cl, Vzz lies along 2 different directions.", "By Löwdin's projections, Cl's p orbital along the axis of Vzz holds 1.27 electrons, and the two across it 1.94 each on average. These counts move charge from anions to cations, so they compare only between sites with like neighbours, and to about 0.03 electron. In our tests such counts followed large changes of a gradient, but not always those of about 10%.", "Where the asymmetry is near 1, Vzz's sign and axis say little."]}, "run_times": {"this_property": ["r²SCAN+rVV10 single point with electric field gradients (76 atoms, 60 k-points): 28 s on 16 vCPUs (Intel Xeon).", "r²SCAN+rVV10 single point (76 atoms, 60 k-points): 74 s on 16 vCPUs (Intel Xeon).", "Together these used 27 vCPU-minutes."]}}